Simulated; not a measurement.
{"formula": "Bi4Ru2O11", "space_group": "P-1", "property": "relaxed structure and formation energy", "method": {"name": "r²SCAN", "program": "dft", "known_error": "On oxides and halides in our tests, it missed measured formation enthalpies by 0.07 eV per atom and volumes by 1% on average. Its competing phases and elements may have used any of our builds. Put on one zero, their energies agreed within 0.13 meV per atom in nine of ten, but about one magnetic run in fifty ended in another state."}, "notes": ["A learned potential took the relaxation's first steps, and DFT finished it. No distortion of lower symmetry was looked for, except any that an order of spins or orbitals brings, so the crystal may be unstable against one.", "The values with spin–orbit coupling rest on a further run, with no atom moved and the spins started along c. All the others leave it out. In our tests on four compounds of Pb, formation energies lay 0.12 eV per atom below measured enthalpies on average without the coupling, and 0.03 below with it.", "The hull is built from a list of measured and predicted phases of these elements, in the same method. Most of those were relaxed by a learned potential and then loosely by DFT, which in a few left the potential's cell as it was.", "In our tests the cohesive energies of 22 transition metals missed by 0.4 eV per atom on average, and a compound carries its elements' errors in proportion.", "Without spin–orbit coupling, which lowers free atoms of Tl, Pb, Bi and Po, the cohesive energy is too high.", "A label such as Bi1 counts that element's sites, in the structure's order.", "The formation energy is relative to rhombohedral Bi, hcp Ru and O₂ molecules.", "Our list of phases has no other structure of this formula, so none was compared.", "Its gap is called direct or indirect in the zone of the magnetic cell, which is twice as large as the crystal's primitive cell and folds its bands.", "The magnetic orders were compared without spin–orbit coupling, which is strong on Ru, and can change which is lowest.", "r²SCAN can choose the wrong magnetic order, or give one to a crystal that really has none."], "caution": "Some of these results are doubtful; see the notes after them.", "values": {"formation_energy_eV_per_atom": -1.231, "energy_above_hull_meV_per_atom": 2, "cohesive_energy_eV_per_atom": 4.35, "band_gap_eV": 0.41, "gap_is_direct": false, "least_direct_gap_eV": 0.43, "density_g_per_cm3": 8.56, "volume_Å3_per_atom": 13.86, "magnetic_order": "antiferromagnetic", "kind_of_order_is_decided_in_this_method": true, "net_moment_μB_per_formula_unit": 0.0, "formation_energy_with_spin_orbit_eV_per_atom": -1.12, "band_gap_with_spin_orbit_eV": 0.37, "dimensions_of_bonding": 3, "is_polar": false, "nearest_neighbours_Å": {"Ru–O": 1.86, "Bi–O": 2.1}, "neighbours": {"Bi1": "6 O at 2.10 to 2.45 Å", "Bi2": "6 O at 2.12 to 2.61 Å", "Bi3": "7 O at 2.27 to 2.58 Å", "Bi4": "8 O (7 at 2.27 to 2.58 and 1 at 3.00 Å)", "Ru1 and Ru2": "6 O at 1.86 to 2.02 Å [RuO₆ octahedron, angles 82 to 97°]", "O1 and O2": "4 Bi at 2.10 to 2.58 Å", "O3 and O4": "1 Ru at 1.94 to 1.95 Å and 2 Bi at 2.23 to 2.43 Å", "O5, O6 and O9": "1 Ru at 1.97 to 2.02 Å and 3 Bi at 2.30 to 2.58 Å", "O7": "2 Ru at 1.97 and 1.98 Å (144° apart) and 2 Bi at 2.45 and 3.00 Å", "O8": "1 Ru at 1.96 Å and 3 Bi (1 at 2.27, 1 at 2.54 and 1 at 2.58 Å)", "O10": "2 Ru at 1.92 Å (154° apart) and 1 Bi at 2.61 Å", "O11": "2 Ru at 1.86 and 1.88 Å (163° apart)"}, "shortest_distances_of_other_pairs_Å": {"Bi–Bi": 3.46, "Bi–Ru": 3.5, "Ru–Ru": 3.71}, "lowest_mixture_of_other_formulas": [{"formula": "Bi7Ru3O18", "space_group": "Cm", "share_of_atoms": 0.824, "formation_energy_eV_per_atom": -1.242, "structure_is_by_analogy": true}, {"formula": "BiRuO4", "space_group": "P2_1/c", "share_of_atoms": 0.176, "formation_energy_eV_per_atom": -1.193, "structure_is_from": "Alexandria"}], "energy_above_that_mixture_meV_per_atom": 2}, "structure": {"cell": {"a": 6.494, "b": 7.497, "c": 9.854, "alpha": 79.18, "beta": 88.64, "gamma": 89.96}, "sites": [["Bi", "2i", 0.0232, 0.0493, 0.3218], ["Bi", "2i", 0.1026, 0.5476, 0.3318], ["Bi", "2i", 0.2558, 0.3739, 0.0183], ["Bi", "2i", 0.253, 0.8753, 0.0216], ["Ru", "2i", 0.431, 0.2041, 0.6857], ["Ru", "2i", 0.4347, 0.7032, 0.6885], ["O", "2i", 0.0371, 0.0882, 0.1052], ["O", "2i", 0.0831, 0.6142, 0.1139], ["O", "2i", 0.1404, 0.2465, 0.6502], ["O", "2i", 0.1391, 0.668, 0.6744], ["O", "2i", 0.2725, 0.2744, 0.268], ["O", "2i", 0.2764, 0.8449, 0.2659], ["O", "2i", 0.3481, 0.946, 0.7167], ["O", "2i", 0.3865, 0.1825, 0.8858], ["O", "2i", 0.4093, 0.6328, 0.896], ["O", "2i", 0.5044, 0.5428, 0.3267], ["O", "2i", 0.492, 0.7866, 0.5011]], "relaxed_in": "r²SCAN", "before_relaxation": {"source": "a guess, made by putting other elements into another crystal's structure, and relaxing or resizing it with learned potentials", "space_group": "P-1", "cell": {"a": 6.5, "b": 7.501, "c": 9.711, "alpha": 78.86, "beta": 88.63, "gamma": 89.9}, "sites": [["Bi", "2i", 0.0184, 0.0478, 0.3234], ["Bi", "2i", 0.1072, 0.5442, 0.3339], ["Bi", "2i", 0.2533, 0.3726, 0.018], ["Bi", "2i", 0.2531, 0.8738, 0.021], ["Ru", "2i", 0.4321, 0.2035, 0.684], ["Ru", "2i", 0.4357, 0.7034, 0.6866], ["O", "2i", 0.0399, 0.0946, 0.1015], ["O", "2i", 0.0831, 0.6075, 0.1111], ["O", "2i", 0.1378, 0.2446, 0.6546], ["O", "2i", 0.1396, 0.6679, 0.6745], ["O", "2i", 0.269, 0.2748, 0.2664], ["O", "2i", 0.2721, 0.8449, 0.2672], ["O", "2i", 0.3434, 0.9467, 0.7112], ["O", "2i", 0.3887, 0.1715, 0.8851], ["O", "2i", 0.4082, 0.6394, 0.8941], ["O", "2i", 0.4919, 0.5463, 0.3151], ["O", "2i", 0.4973, 0.7732, 0.5012]]}}, "notes_on_the_results": {"notes": ["Through its 6 to 8 O, each Bi shares edges with 4 to 9 Bi and 1 to 3 Ru, and corners with 0 to 1 Bi and 0 to 2 Ru. Through its 6 O, each Ru shares edges with 4 Bi, and corners with 3 Bi and 3 Ru (Ru–O–Ru 144 to 163°).", "The relaxed crystal is itself among the listed phases, one built by analogy with a form of Bi₄Ta₂O₁₁.", "Spin–orbit coupling changes the gap by at most a third, and on average narrows the direct gaps by under a third of the least one, so the bands are taken not to be inverted by it. Its band edges weren't searched for again with spin–orbit coupling, so its gap with that may be too wide.", "Without a U, the gap in r²SCAN of a compound with moments on an open d shell can be several times too narrow."]}, "run_times": {"relaxation_and_ground_state": ["The learned potential PET-MAD, first guess at the structure, which DFT may not use (34 atoms): 15 s on 4 vCPUs (AMD EPYC).", "r²SCAN single point (34 atoms, 18 k-points, spin-polarised): 55 s on 16 vCPUs (AMD EPYC).", "r²SCAN relaxation, with its SCF unconverged (34 atoms, 90 k-points, spin-polarised, 5 steps): 15 min on 16 vCPUs (AMD EPYC).", "r²SCAN relaxation (34 atoms, 90 k-points, spin-polarised, 12 steps): 37 min on 32 vCPUs (AMD EPYC).", "r²SCAN single point, 46 runs: from 12 s (34 atoms, 48 k-points, light settings) to 1.9 min (34 atoms, 90 k-points, spin-polarised) on 16 vCPUs (AMD EPYC), summing to 32 min.", "r²SCAN relaxation, 7 runs (spin-polarised): from 90 s (68 atoms, 24 k-points, 8 steps) to 4.2 min (34 atoms, 90 k-points, 8 steps) on 16 vCPUs (AMD EPYC), summing to 17 min.", "r²SCAN single point with band energies, 4 runs (68 atoms, spin-polarised): from 82 s (18 k-points, bands at 15 k-points) to 4.4 min (48 k-points, bands at 117 k-points) on 16 vCPUs (AMD EPYC), summing to 10 min.", "r²SCAN+SOC single point with band energies (68 atoms, 18 k-points, bands at 15 k-points): 37 min on 16 vCPUs (AMD EPYC).", "Together these used 50 vCPU-hours."]}}